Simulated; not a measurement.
{"formula": "MgPuI6", "space_group": "P-31m", "property": "magnetic ordering temperature, exchange couplings and magnons", "method": {"name": "r²SCAN+rVV10 fit to collinear orders' energies, with a classical Monte Carlo", "program": "The DFT code and UppASD 6.0.2", "known_error": "Our tests had too few crystals with such spins to give its error."}, "notes": ["These values belong to the calculated collinear order, which may well not be the real one, and another order would have others.", "The couplings are from the energies of collinear orders, with the relaxed crystal held. 10 runs were made, in cells of up to 32 atoms. The k-meshes have 16 to 36 points.", "The Curie–Weiss temperature is much rougher than an ordering temperature, and can have the wrong sign where couplings compete.", "With the same couplings, quantum spins S would have mean-field and Curie–Weiss temperatures (S + 1)/S times as large as these classical ones.", "The remaining notes are on the crystal's structure and ground state.", "A partly filled 5f shell has several states in r²SCAN, and a calculation can end in one that is up to 0.1 eV per atom above the lowest, with another gap and another ranking of the magnetic orders.", "r²SCAN puts the filled 5f levels of plutonium too high and the empty ones too low, so the real gap may be much wider than r²SCAN's, as it was by 1.5 to 2 eV in our tests of three dioxides.", "The ground state's two gaps alone don't show whether spin–orbit coupling has inverted the bands.", "r²SCAN+rVV10 can choose the wrong magnetic order, or give one to a crystal that really has none."], "caution": "Some of these results are doubtful; see the notes after them.", "values": {"neel_temperature_K": null}, "structure": {"cell": {"a": 7.189, "c": 7.316}, "sites": [["Mg", "1a", 0, 0, 0], ["Pu", "1b", 0, 0, 0.5], ["I", "6k", 0.3237, 0, 0.2402]], "relaxed_in": "r²SCAN+rVV10", "starting_structure": "a calculated one from the Alexandria database"}, "ground_state": {"method": "r²SCAN+rVV10", "program": "dft", "energy_above_hull_meV_per_atom": 50, "magnetic_order": "antiferromagnetic"}, "notes_on_the_results": {"notes": ["The fit is too poor for any of the figures below to be given as a value. Such a misfit comes from couplings of more than two spins, from orbitals that are filled differently in different orders, or from longer couplings than could be fitted.", "They are fitted to E = −Σ J e·e over pairs of unit vectors, so a positive J favours parallel spins. There are 2 couplings, out to 7.3 Å, which take in those of longer bonds. Of the couplings, 1 is too small to tell from none, and taken as none. The fit misses the energies by 31 meV per spin, where those energies span 110 meV per spin. The spins are Pu 4.0 μB, by the orders' net moments. Spin–orbit coupling is left out, and the functional describes the f moments of Pu badly, so what follows may be far from the truth.", "The chief couplings in meV, each with the first atom's number of such neighbours and how their spins lie: Pu–Pu −8.5 (6 at 7.19 Å, 67% opposed).", "All of one atom's couplings add up to: Pu +17.0 meV. In such a sum each counts as positive where it favours this order. In the model, parallel spins lie 34 meV per spin above this order, with the structure held.", "Cooled in UppASD, the model ends in a spiral or canted state, 4.3 meV per spin below this order. That gain is 33.3% of the cooled state's energy. In that state the Pu–Pu pairs at 7.19 Å that are parallel in this order have a mean cosine of −0.50, and the Pu–Pu pairs at 7.19 Å that are opposed in this order have a mean cosine of −0.50. The gain is under twice what the fit misses its own energies by, so it doesn't show which state is really lower.", "In a classical Monte Carlo (UppASD) the cooled state orders at 30 K, against 99 K in mean field. That state isn't the collinear order that was calculated. In one direction its order has next to no stiffness, since its layers or chains are hardly coupled or since couplings cancel, and a lone layer or chain of such spins never quite orders. So the Monte Carlo's figure is only an estimate: the temperature at which the order spreads across the finite sample that was simulated, or across one of its layers. Whether and where the real crystal orders would depend on its anisotropy and on quantum fluctuations, which are left out. The Curie–Weiss temperature is −197 K for these classical spins.", "The remaining notes are on the crystal's structure and ground state.", "The crystal's relaxation began in space group C2/m with 8 atoms in the primitive cell, and ended within 0.03 Å of the higher symmetry of space group P-31m.", "The ground state's moments on plutonium are the spins alone, without the orbital moments that spin–orbit coupling brings. The real moments on plutonium, and their order, may be quite different, or they may vanish.", "Relaxing the crystal in its magnetic order failed or led to another order, so its structure is not its own minimum."]}, "run_times": {"this_property": ["r²SCAN+rVV10 single point, 10 runs (spin-polarised): from 27 s (16 atoms, 32 k-points) to 3.7 min (32 atoms, 16 k-points) on 16 vCPUs, summing to 18 min.", "UppASD, classical Heisenberg Monte Carlo temperature scan with the model's ground state (2 spins and 6 couplings per cell, supercells of some thousands of spins): 81 s on 16 vCPUs (AMD EPYC).", "Together these used 5.2 vCPU-hours."]}}